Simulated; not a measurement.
{"formula": "Cu2NiF9", "space_group": "C2", "property": "a calculation that gave no result", "of": {"calculation": "a fit to the energies of spin orders", "settings": {"transition": "Néel"}}, "method": {"name": "a fit to the energies of spin orders, for the crystal as relaxed in r²SCAN+U (U = 2.4 eV on Ni)", "program": "The DFT code for the ground state"}, "notes": ["Those differ slightly, which adds to the error of any difference between the runs, and can by itself fail a check.", "The remaining notes are on the crystal's structure and ground state.", "The crystal's structure is within 0.1 Å of space group P321.", "r²SCAN+U can choose the wrong magnetic order, or give one to a crystal that really has none.", "With a U, an order of the d orbitals can distort a crystal far more than it really does."], "caution": "The crystal's structure or ground state is in some doubt; see the notes after the results.", "structure": {"cell": {"a": 9.141, "b": 5.261, "c": 6.495, "beta": 90.28}, "sites": [["Cu", "4c", 0.1671, 0, 0.665], ["Ni", "2a", 0, 0.4992, 0], ["F", "2b", 0, 0.9777, 0.5], ["F", "4c", 0.0801, 0.2425, 0.8347], ["F", "4c", 0.0934, 0.7423, 0.8323], ["F", "4c", 0.1633, 0.5143, 0.1708], ["F", "4c", 0.2379, 0.2637, 0.5012]], "relaxed_in": "r²SCAN+U (U = 2.4 eV on Ni)", "starting_structure": "a calculated one, made by putting other elements into a structure from the Materials Project or the Crystallography Open Database and relaxing it with the learned potential PET-OMat"}, "ground_state": {"method": "r²SCAN+U", "program": "dft", "energy_above_hull_meV_per_atom": 58, "magnetic_order": "antiferromagnetic"}, "notes_on_the_results": {"notes": ["The calculation in r²SCAN+U (U = 2.4 eV on Ni) gave no ordering temperature. The couplings were to be fitted to the energies of collinear orders. 13 runs were made, in cells of up to 48 atoms, of which 4 are left out, for moments that changed their sizes or directions. The k-meshes have 16 to 30 points. That leaves too few to fix the couplings, so there are no values. Spins that turn over or change size with their order don't follow a Heisenberg model.", "The remaining notes are on the crystal's structure and ground state.", "The crystal's relaxation began in space group P321 with 12 atoms in the primitive cell, and didn't keep that symmetry.", "The crystal has moments on Cu, which has no U, and in our tests on such compounds the gap in r²SCAN+U was typically a third of HSE06's."]}, "run_times": {"this_calculation": ["r²SCAN+U single point, 3 runs (24 atoms, 30 k-points, spin-polarised): 29 to 50 s each on 4 vCPUs (AMD EPYC), summing to 1.9 min.", "r²SCAN+U single point, 7 runs (48 atoms, 16 k-points, spin-polarised): 23 to 49 s each on 16 vCPUs (AMD EPYC), summing to 4.3 min.", "r²SCAN+U single point (24 atoms, 30 k-points, spin-polarised): 8.6 min on 4 vCPUs (AMD EPYC).", "r²SCAN+U single point, 2 runs (48 atoms, 16 k-points, spin-polarised): 2.9 to 9.9 min each on 16 vCPUs (AMD EPYC).", "Together these used 5.3 vCPU-hours."]}}